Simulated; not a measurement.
{"material": "amorphous SiO₂/largely crystalline HfO₂ with an oxide layer of 75% Ba and 25% Lu", "family": "dipole layers between amorphous silica and largely crystalline hafnia", "design": {"dopant": "Ba", "codopant": "Lu", "share": 25}, "added_cations_1e14_per_cm2": {"Ba": 5.44, "Lu": 1.81}, "method": "Learned potentials made this structure. NEP89 quenched the two films, and PET-MAD relaxed them, and then, with every mass set to 25 u, melted the middle of the stack at 5000 K, held it at 3200 K for 4.5 ps, cooled it to 1400 K in 9 ps and then to 100 K, and relaxed it. r²SCAN at 500 eV (PAW, Γ point, dipole correction) then relaxed it for up to 12 steps, towards 0.12 eV/Å. Atoms tagged 0 stayed where the potentials put them, and those tagged 2 moved as one body. The undoped stacks' and crystalline oxides' values were calculated beforehand in the DFT code, with the same PAW files. A threshold shift is the vacuum step of a blank, which is the same stack with a layer of HfO₂, less this stack's.", "check_against_measurements": "This method missed its check: for six elements, differences between mean shifts were 0.32 V off, where 0.25 was allowed and predicting no change gives 0.44. That supports a large change's direction, and not its size. The other quantities are unchecked. No measured shift was compared for Ba. No measured shift was compared for Lu.", "limits": "There is no silicon channel, gate metal or fixed charge, and the layer was put at the interface by hand. The potentials have no explicit long-range electrostatics. PET-MAD's energies favour large dipoles more than r²SCAN's do, so it probably exaggerates differences between layers. The slab's free faces can set its gap. The melt's height is fixed by an assumed volume for each oxide, which the added thickness mostly repeats.", "note": "This is one small glass. Its step scatters from glass to glass by 0.6 to 1.2 V, depending on the layer, so only the mean of many is a prediction. A state's shares are as the DFT code divides it among the atoms, and another division would give other shares.", "zero_of_the_shifts": "The blank only adds HfO₂ to HfO₂, which should shift nothing, yet its vacuum step lies 0.26 ± 0.05 V from that of the stack with no layer, for an unknown cause. So the zero of these shifts is unsure by about that much, and those from the blank were mostly more negative than the measured ones.", "threshold_shift_of_all_cells_V": {"mean": -1.091, "standard_error": 0.083, "cells": 128, "mean_from_the_stack_with_no_layer": -0.827}, "r2SCAN": {"vacuum_step_hafnia_less_silica_eV": -1.471, "slab_gap_eV": 4.09, "highest_filled_state_shares": {"O": 0.92, "Si": 0.04, "Hf": 0.0, "Lu": 0.03, "Ba": 0.01}, "lowest_empty_state_shares": {"O": 0.4, "Si": 0.0, "Hf": 0.6, "Lu": 0.0, "Ba": 0.0}, "threshold_shift_V": -0.473, "largest_force_left_eV_per_angstrom": 0.084, "dopants": {"Ba": {"effective_coordination_number": 5.1, "oxygen_bond_angstrom": 2.679, "share_of_its_oxygens_on_Si": 0.82, "share_of_its_oxygens_on_Hf": 0.32}, "Lu": {"effective_coordination_number": 5.44, "oxygen_bond_angstrom": 2.207, "share_of_its_oxygens_on_Si": 0.64, "share_of_its_oxygens_on_Hf": 0.36}}, "Si_O_Si_bridges": 38, "oxygens_on_one_Si": 20, "O_O_bonds": 0}, "structure_from_the_learned_potentials": {"cell_angstrom": [10.5, 10.5, 30.0], "elements": "O O O O O Si Si O Si Si Si Si O O O O O O Si O O O Si O Si Si O Si Si O O O O O O Si O O O O Si O O O O Si Si Si O O O Si Si Si O O O O O O O Si O O O Si O O Si Si O O Hf Hf O Hf Hf O Hf O O O O O Hf O O O O Hf O O Hf Hf Hf Hf Hf O Hf O O Hf Hf O O O O O O O O Hf O O Hf O Hf O O O O O Hf O O Hf O O O O O Hf O O O O Hf O Hf O O O Hf O O O O O Lu Ba O Ba O Ba Lu O O Ba Ba O Ba", "tags": "11100010101011010011110001001100010111001110101101010011110111000111000021212112221112111112212111112221211122222222222121111112212221112112122211111111111111111", "positions_angstrom": [[3.687, 8.554, 10.878], [1.302, 7.772, 10.052], [7.958, 9.925, 13.338], [3.056, 2.138, 5.476], [9.836, 2.84, 7.768], [6.588, 8.017, 8.725], [8.85, 9.006, 12.322], [6.633, 6.939, 7.521], [2.774, 8.246, 9.554], [5.746, 5.693, 7.033], [6.81, 3.982, 12.335], [9.728, 3.36, 6.214], [7.221, 0.726, 9.796], [0.057, 1.04, 13.153], [7.892, 8.933, 8.57], [2.496, 10.349, 12.346], [4.562, 0.267, 6.643], [6.863, 2.815, 7.708], [7.904, 6.578, 10.983], [2.408, 2.08, 13.584], [6.954, 2.357, 11.857], [6.67, 7.175, 10.096], [1.737, 2.535, 6.309], [1.404, 1.349, 7.385], [3.181, 6.99, 6.888], [0.476, 6.34, 10.165], [0.522, 5.616, 8.717], [4.098, 9.515, 7.509], [6.145, 1.447, 10.748], [4.606, 9.288, 18.57], [2.936, 9.624, 8.661], [5.341, 8.984, 8.398], [10.031, 4.957, 6.339], [7.567, 4.995, 11.279], [1.696, 6.51, 6.487], [4.348, 7.906, 17.607], [1.056, 5.366, 11.294], [9.001, 8.28, 15.761], [3.284, 7.019, 8.523], [5.412, 4.876, 8.394], [2.777, 2.848, 15.04], [0.503, 1.779, 9.854], [7.929, 3.844, 13.519], [1.871, 3.975, 7.078], [5.348, 4.378, 12.714], [6.883, 3.196, 6.114], [9.376, 6.74, 15.782], [8.122, 4.283, 15.082], [3.531, 8.483, 6.387], [1.584, 2.675, 16.155], [0.426, 2.668, 5.353], [1.578, 0.647, 13.485], [5.512, 3.273, 8.508], [0.095, 1.511, 8.341], [9.37, 6.639, 10.329], [7.947, 7.572, 12.264], [5.578, 6.825, 17.677], [9.008, 9.677, 10.811], [6.562, 4.777, 5.984], [4.665, 9.152, 13.263], [4.985, 0.492, 11.368], [8.468, 10.204, 9.37], [9.449, 0.382, 8.243], [4.343, 6.039, 6.308], [8.344, 2.953, 5.506], [3.995, 9.764, 11.97], [5.366, 2.697, 10.001], [3.988, 8.288, 16.111], [0.892, 5.282, 7.179], [4.426, 1.811, 6.266], [4.299, 2.592, 7.69], [5.72, 2.302, 5.418], [7.451, 1.83, 24.217], [0.454, 2.776, 20.421], [2.198, 0.687, 24.636], [9.297, 5.375, 19.122], [3.951, 1.837, 24.216], [0.286, 9.558, 18.957], [0.959, 4.658, 16.06], [2.196, 5.941, 24.644], [0.448, 3.09, 22.638], [9.198, 8.38, 24.585], [7.795, 6.606, 19.633], [9.204, 1.572, 20.874], [3.899, 2.871, 20.386], [5.703, 0.687, 24.639], [4.025, 4.585, 19.189], [2.293, 9.573, 20.95], [2.157, 1.823, 20.197], [7.475, 2.881, 20.55], [0.476, 4.164, 18.921], [0.446, 5.616, 22.829], [3.946, 7.091, 24.214], [9.169, 0.173, 19.39], [9.199, 9.748, 23.107], [3.836, 8.284, 20.493], [7.238, 8.242, 20.554], [5.612, 9.568, 20.976], [5.903, 5.499, 19.228], [3.217, 7.36, 18.678], [9.196, 5.939, 24.647], [0.448, 1.833, 24.217], [5.7, 9.752, 23.111], [5.735, 1.753, 20.849], [5.698, 5.943, 24.643], [9.186, 9.199, 20.982], [7.534, 4.152, 18.822], [2.133, 4.221, 20.966], [7.451, 0.365, 22.819], [5.698, 3.129, 24.591], [9.199, 3.125, 24.599], [2.198, 9.754, 23.108], [2.195, 8.382, 24.58], [0.448, 8.342, 22.627], [7.449, 7.088, 24.216], [0.448, 0.369, 22.821], [9.198, 4.498, 23.124], [7.458, 3.088, 22.638], [5.695, 8.383, 24.586], [4.345, 1.661, 18.754], [3.949, 8.343, 22.628], [10.192, 1.703, 18.521], [2.124, 5.593, 19.339], [5.489, 7.033, 20.503], [1.461, 10.276, 14.865], [5.763, 0.418, 19.328], [4.142, 2.242, 15.523], [7.453, 8.337, 22.629], [3.947, 5.615, 22.831], [7.452, 1.523, 18.872], [3.952, 0.369, 22.823], [5.698, 4.503, 23.121], [2.2, 3.128, 24.591], [7.061, 3.5, 15.967], [0.206, 6.673, 19.639], [9.176, 4.232, 20.926], [0.447, 7.09, 24.213], [5.903, 4.288, 20.949], [0.664, 8.381, 20.531], [9.197, 0.682, 24.637], [7.441, 9.539, 19.059], [7.45, 5.615, 22.83], [2.196, 4.501, 23.12], [3.95, 3.09, 22.634], [0.242, 6.302, 15.005], [1.998, 5.578, 17.34], [8.085, 5.92, 15.076], [10.242, 8.716, 13.051], [8.591, 2.446, 17.176], [2.118, 7.84, 14.081], [9.531, 5.928, 17.194], [9.926, 2.952, 11.618], [2.313, 7.007, 20.879], [6.216, 1.369, 14.58], [9.64, 10.136, 14.764], [9.574, 3.742, 15.604], [2.457, 4.429, 14.616], [6.316, 7.881, 14.707], [3.125, 3.931, 11.72], [8.388, 0.82, 15.984], [2.188, 0.602, 17.682]]}, "structure_after_r2SCAN": {"cell_angstrom": [10.5, 10.5, 30.0], "elements": "O O O O O Si Si O Si Si Si Si O O O O O O Si O O O Si O Si Si O Si Si O O O O O O Si O O O O Si O O O O Si Si Si O O O Si Si Si O O O O O O O Si O O O Si O O Si Si O O Hf Hf O Hf Hf O Hf O O O O O Hf O O O O Hf O O Hf Hf Hf Hf Hf O Hf O O Hf Hf O O O O O O O O Hf O O Hf O Hf O O O O O Hf O O Hf O O O O O Hf O O O O Hf O Hf O O O Hf O O O O O Lu Ba O Ba O Ba Lu O O Ba Ba O Ba", "tags": "11100010101011010011110001001100010111001110101101010011110111000111000021212112221112111112212111112221211122222222222121111112212221112112122211111111111111111", "positions_angstrom": [[3.761, 8.559, 10.84], [1.336, 7.794, 10.041], [8.177, 9.996, 13.383], [3.056, 2.138, 5.476], [9.836, 2.84, 7.768], [6.588, 8.017, 8.725], [9.024, 9.072, 12.312], [6.633, 6.939, 7.521], [2.801, 8.26, 9.552], [5.746, 5.693, 7.033], [7.011, 4.058, 12.36], [9.728, 3.36, 6.214], [7.298, 0.782, 9.788], [0.347, 1.12, 13.114], [7.892, 8.933, 8.57], [2.779, 10.408, 12.411], [4.562, 0.267, 6.643], [6.863, 2.815, 7.708], [7.978, 6.663, 10.967], [2.655, 2.253, 13.534], [7.061, 2.438, 11.861], [6.686, 7.211, 10.124], [1.737, 2.535, 6.309], [1.404, 1.349, 7.385], [3.181, 6.99, 6.888], [0.493, 6.382, 10.142], [0.522, 5.616, 8.717], [4.098, 9.515, 7.509], [6.251, 1.498, 10.765], [5.312, 9.564, 18.564], [2.936, 9.624, 8.661], [5.341, 8.984, 8.398], [10.031, 4.957, 6.339], [7.7, 5.071, 11.274], [1.696, 6.51, 6.487], [5.025, 8.222, 17.59], [1.051, 5.397, 11.268], [9.489, 8.376, 15.771], [3.284, 7.019, 8.523], [5.412, 4.876, 8.394], [3.131, 2.988, 14.971], [0.516, 1.762, 9.842], [8.197, 3.899, 13.49], [1.871, 3.975, 7.078], [5.602, 4.499, 12.857], [6.883, 3.196, 6.114], [9.874, 6.846, 15.674], [8.575, 4.406, 15.006], [3.531, 8.483, 6.387], [2.01, 2.9, 16.166], [0.426, 2.668, 5.353], [1.874, 0.791, 13.467], [5.512, 3.273, 8.508], [0.095, 1.511, 8.341], [9.403, 6.751, 10.249], [8.083, 7.651, 12.253], [6.224, 7.108, 17.594], [9.071, 9.711, 10.796], [6.562, 4.777, 5.984], [4.876, 8.975, 13.163], [5.186, 0.455, 11.391], [8.49, 10.208, 9.364], [9.449, 0.382, 8.243], [4.343, 6.039, 6.308], [8.344, 2.953, 5.506], [4.196, 9.722, 11.943], [5.418, 2.71, 10.014], [4.621, 8.683, 16.127], [0.892, 5.282, 7.179], [4.426, 1.811, 6.266], [4.299, 2.592, 7.69], [5.72, 2.302, 5.418], [8.168, 2.1, 24.152], [1.152, 3.056, 20.334], [2.916, 0.956, 24.572], [9.988, 5.637, 19.07], [4.668, 2.107, 24.152], [0.993, 9.852, 18.914], [1.445, 4.881, 16.124], [2.912, 6.21, 24.58], [1.165, 3.36, 22.573], [9.916, 8.65, 24.521], [8.497, 6.886, 19.538], [9.918, 1.84, 20.836], [4.596, 3.168, 20.317], [6.42, 0.956, 24.575], [4.723, 4.873, 19.097], [3.003, 9.833, 20.885], [2.853, 2.103, 20.136], [8.173, 3.154, 20.499], [1.192, 4.448, 18.787], [1.163, 5.885, 22.765], [4.663, 7.36, 24.15], [9.869, 0.441, 19.352], [9.916, 10.018, 23.043], [4.536, 8.542, 20.454], [7.945, 8.508, 20.493], [6.326, 9.831, 20.93], [6.606, 5.772, 19.146], [3.872, 7.667, 18.616], [9.913, 6.208, 24.582], [1.165, 2.103, 24.153], [6.417, 10.021, 23.047], [6.427, 2.032, 20.82], [6.415, 6.212, 24.579], [9.896, 9.461, 20.918], [8.228, 4.412, 18.77], [2.828, 4.502, 20.87], [8.168, 0.635, 22.754], [6.415, 3.398, 24.527], [9.916, 3.395, 24.535], [2.915, 10.024, 23.043], [2.912, 8.651, 24.516], [1.164, 8.611, 22.563], [8.166, 7.357, 24.152], [1.164, 0.638, 22.757], [9.915, 4.767, 23.06], [8.175, 3.358, 22.574], [6.412, 8.652, 24.522], [5.056, 1.952, 18.705], [4.666, 8.612, 22.563], [10.846, 2.007, 18.474], [2.82, 5.882, 19.215], [6.196, 7.303, 20.416], [1.775, 10.48, 14.89], [6.457, 0.699, 19.312], [4.443, 2.257, 15.45], [8.17, 8.607, 22.565], [4.664, 5.884, 22.766], [8.14, 1.79, 18.862], [4.669, 0.638, 22.759], [6.415, 4.772, 23.057], [2.917, 3.398, 24.527], [7.566, 3.672, 15.999], [0.899, 6.964, 19.504], [9.905, 4.505, 20.847], [1.164, 7.359, 24.149], [6.599, 4.568, 20.872], [1.373, 8.643, 20.464], [9.914, 0.951, 24.573], [8.138, 9.811, 19.016], [8.167, 5.884, 22.766], [2.912, 4.771, 23.056], [4.667, 3.36, 22.57], [0.743, 6.426, 14.907], [2.644, 5.924, 17.192], [8.573, 6.043, 14.989], [10.423, 8.792, 13.006], [9.188, 2.635, 17.101], [2.665, 8.085, 14.443], [10.14, 6.013, 17.079], [10.146, 3.041, 11.613], [3.006, 7.259, 20.804], [6.635, 1.536, 14.633], [9.988, 10.223, 14.715], [10.059, 3.888, 15.433], [2.903, 4.58, 14.573], [6.739, 7.983, 14.657], [3.315, 4.345, 11.876], [8.843, 0.962, 16.011], [2.864, 0.889, 17.626]]}, "run_times": ["melt and quench of 2 cells with the learned potential PET-MAD, 64 runs (161 atoms): 1,954 to 5,116 s each on 4 vCPUs (AMD EPYC, Intel Xeon).", "r²SCAN relaxation, 128 runs (161 atoms): 110 to 1,022 s each on 16 vCPUs (AMD EPYC, Intel Xeon).", "HSE06 single point, 4 runs (161 atoms): 421 to 685 s each on 16 vCPUs (AMD EPYC, Intel Xeon)."]}